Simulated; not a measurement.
{"formula": "FeF2", "space_group": "P4_2/mnm", "property": "the elastic constants, and the bulk, shear and Young's moduli", "method": {"name": "small strains, starting from the crystal as relaxed in rVV10", "program": "VASP 6.6.1", "run_in": "rVV10", "as_run": ["VASP strained the relaxed crystal, in rVV10."], "in_general": "The cell is strained slightly along each independent direction, its atoms are relaxed, and the elastic constants are read from the stresses, in the ground state's own method and magnetic order. The moduli are Hill's means for a dense polycrystal at 0 K. They say how a perfect crystal gives at first, and nothing of when it yields or breaks. Our DFT code, VASP or ABINIT gives the forces and stresses, and our own scripts fit the constants to them. Outside our DFT code they also relax the atoms, and they correct VASP's stress for its cutoff."}, "notes": ["VASP strained the relaxed crystal, in rVV10."], "caution": "Some of these results are doubtful; see the notes after them.", "values": {"bulk_modulus_in_GPa": 103, "shear_modulus_in_GPa": 30, "Young's_modulus_in_GPa": 82}, "structure": {"cell": {"a": 4.693, "c": 3.366}, "sites": [["Fe", "2a", 0, 0, 0], ["F", "4f", 0.2999, 0.2999, 0]], "relaxed_in": "rVV10", "starting_structure": "a measured one from the Crystallography Open Database"}, "notes_on_the_results": {"notes": ["Elastic constants in GPa (atoms relaxed under strains of about 1%, x along a and y in the plane of a and b): C₁₁ = 115, C₁₂ = 95.3, C₁₃ = 87.9, C₃₃ = 169, C₄₄ = 32.1, C₆₆ = 73.5.", "A polycrystal, by Hill's mean: bulk modulus 103 GPa, shear modulus 29.8 GPa, Young's modulus 81.7 GPa, Poisson's ratio 0.37. The crystal is so anisotropic that the mean is only a rough guide, since Reuss's and Voigt's bounds put the shear modulus between 23.7 and 36.0 GPa."]}, "run_times": {"this_calculation": ["The learned potential PET-OMat, finite-difference Hessian to precondition DFT's relaxation, 5 runs (6 atoms): 8 to 9 s each on 4 vCPUs (AMD EPYC), summing to 43 s.", "VASP, rVV10 relaxation in a fixed cell for the elastic constants, 5 runs (6 atoms, 686 k-points, spin-polarised): from 2.9 min (2 steps) to 9.4 min (3 steps) on 16 vCPUs, summing to 29 min.", "Together these used 7.8 vCPU-hours."]}}